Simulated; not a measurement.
{"formula": "NaCo(SO4)F·2H2O", "space_group": "P2_1/m", "property": "electric field gradients and quadrupole couplings", "method": {"name": "r²SCAN+U (U = 2.3 eV on Co)", "program": "dft", "known_error": "In our tests on 74 crystals, none a known magnet or with a U, 83 quadrupole couplings lay typically 10% from the measured ones, but small ones can be far off, and in four salts with nearly degenerate d orbitals Fe's Mössbauer splittings were mostly 1.6 to 3 times too large."}, "notes": ["The gradients are for atoms at rest. Vzz is the tensor's principal value of largest size. A coupling is the size of eQVzz/h, for the isotope's tabulated quadrupole moment Q (Stone, IAEA, INDC(NDS)-0833, 2021). A site's number counts its element's sites in the structure's order.", "The gradients are those of the magnetic state, whose order, uneven filling of the orbitals or slight distortion can give a site a gradient or an asymmetry that the structure's symmetry forbids. Where it makes a site's atoms differ, the largest is given. An NQR line leaves out the hyperfine field of that order, which would split it.", "Our tests had no ²H. Where water or a CH₃, NH₃ or NH₄ group turns, a measured coupling is an average, and can be far smaller.", "The remaining notes are on the crystal's structure and ground state.", "In our tests on oxides, the gap in r²SCAN with a U missed measured ones by 0.5 eV on average, and was about as often too wide as too narrow.", "r²SCAN+U can choose the wrong magnetic order, or give one to a crystal that really has none."], "caution": "Some of these results are doubtful; see the notes after them.", "structure": {"cell": {"a": 5.695, "b": 7.279, "c": 7.184, "beta": 113.67}, "sites": [["Na", "2e", 0.3763, 0.25, 0.805], ["Co", "2a", 0, 0, 0], ["H", "4f", 0.2974, 0.5904, 0.3777], ["H", "4f", 0.4244, 0.0715, 0.3065], ["S", "2e", 0.8522, 0.25, 0.3058], ["O", "2e", 0.1159, 0.25, 0.4557], ["O", "2e", 0.6688, 0.25, 0.4093], ["O", "4f", 0.2067, 0.5838, 0.8266], ["O", "4f", 0.3319, 0.5449, 0.2634], ["F", "2e", 0.1423, 0.25, 0.9887]], "relaxed_in": "r²SCAN+U (U = 2.3 eV on Co)", "starting_structure": "a measured one, of the deuterated compound, from the Crystallography Open Database"}, "values": {"sites": {"Na": {"Vzz_1e21_V_per_m2": -1.09, "asymmetry": 0.24, "Vzz_axis": "towards a neighbouring F", "isotope": "23Na", "quadrupole_coupling_size_MHz": 2.73, "highest_NQR_line_MHz": 1.38}, "Co": {"Vzz_1e21_V_per_m2": 10.1, "asymmetry": 0.34, "isotope": "59Co", "quadrupole_coupling_size_MHz": 103, "highest_NQR_line_MHz": 21.8}, "H1": {"Vzz_1e21_V_per_m2": 3.61, "asymmetry": 0.12, "isotope": "2H", "quadrupole_coupling_size_MHz": 0.25, "highest_NQR_line_MHz": 0.195}, "H2": {"Vzz_1e21_V_per_m2": 3.46, "asymmetry": 0.12, "isotope": "2H", "quadrupole_coupling_size_MHz": 0.239, "highest_NQR_line_MHz": 0.187}, "S": {"Vzz_1e21_V_per_m2": -1.85, "asymmetry": 0.36, "isotope": "33S", "quadrupole_coupling_size_MHz": 3.1, "highest_NQR_line_MHz": 1.58}, "O1": {"Vzz_1e21_V_per_m2": 13.1, "asymmetry": 0.04, "isotope": "17O", "quadrupole_coupling_size_MHz": 8.08, "highest_NQR_line_MHz": 2.42}, "O2": {"Vzz_1e21_V_per_m2": 13.5, "asymmetry": 0.06, "isotope": "17O", "quadrupole_coupling_size_MHz": 8.36, "highest_NQR_line_MHz": 2.51}, "O3": {"Vzz_1e21_V_per_m2": 13.8, "asymmetry": 0.21, "isotope": "17O", "quadrupole_coupling_size_MHz": 8.54, "highest_NQR_line_MHz": 2.54}, "O4": {"Vzz_1e21_V_per_m2": -13.0, "asymmetry": 0.81, "isotope": "17O", "quadrupole_coupling_size_MHz": 8.03, "highest_NQR_line_MHz": 2.19}, "F": {"Vzz_1e21_V_per_m2": 6.79, "asymmetry": 0.71}}}, "ground_state": {"method": "r²SCAN+U", "program": "dft", "energy_above_hull_meV_per_atom": 0, "magnetic_order": "antiferromagnetic"}, "notes_on_the_results": {"notes": ["Where the asymmetry is near 1, Vzz's sign and axis say little.", "The remaining notes are on the crystal's structure and ground state.", "The electrons with a U may settle in several states, and this is the lowest that a search found in this cell."]}, "run_times": {"this_property": ["r²SCAN+U single point with electric field gradients (56 atoms, 72 k-points, spin-polarised): 53 s on 16 vCPUs (AMD EPYC)."]}}